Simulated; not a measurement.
{"formula": "Ba2NiZn6", "space_group": "P-3m1", "property": "Bader charges", "method": {"name": "r²SCAN, with Bader's analysis of the density", "program": "our DFT code", "known_error": "In our tests on over 100 crystals, our DFT code's and VASP's mean charges of an element differed by 0.01 e in the median, and by about 0.3 e at most, in perchlorates, where our DFT code's match a calculation with all the electrons."}, "notes": ["A Bader charge is not an oxidation state: in a salt it's usually smaller, and in an alloy it also counts how the atoms share the space.", "Our own script averages the atoms' charges, and gives any maximum of the density on a bond between two like atoms of a non-metal or metalloid to those atoms.", "Electrons between the atoms, as in an electride, count as an atom's unless the density has a maximum there."], "structure": {"cell": {"a": 6.618, "c": 5.574}, "sites": [["Ba", "2d", "1/3", "2/3", 0.1823], ["Ni", "1a", 0, 0, 0], ["Zn", "6i", 0.1422, 0.8578, 0.6826]], "relaxed_in": "r²SCAN", "starting_structure": "a calculated one from the Alexandria database"}, "values": {"mean_charges_e": {"Ba": 1.2, "Ni": -0.59, "Zn": -0.3}, "mean_basin_volumes_Å3": {"Ba": 28.5, "Ni": 17.9, "Zn": 22.7}}, "ground_state": {"method": "r²SCAN", "program": "our DFT code", "energy_above_hull_meV_per_atom": 136, "magnetic_order": "none"}, "run_times": {"this_property": ["Our DFT code, r²SCAN single point with Bader charges (9 atoms, 576 k-points): 44 s on 4 vCPUs (Intel Xeon)."]}}